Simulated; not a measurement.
{"material": "amorphous Ni₅₆Y₃₆Si₈", "family": "amorphous metals", "design": {"base": "Ni", "second": "Y", "second_percent": 36, "third": "Si", "third_percent": 8, "fourth": null, "fourth_percent": 0}, "nominal_atomic_percent": {"Ni": 56.0, "Si": 8.0, "Y": 36.0}, "method": "One cell of this glass, which learned potentials quenched from the melt and DFT then relaxed. One cell's values scatter about the glass's. So fast a quench leaves more disorder than a real glass has, and the composition may really crystallise or unmix. VASP then calculated the cells in r²SCAN at one k-point, without spin. A cell counts as relaxed if no force is over 0.15 eV/Å. For the moduli, our DFT code relaxed the atoms of this cell further, to a tolerance of 0.01 eV/Å, in r²SCAN at one k-point, at VASP's volume and with spin treated as in VASP. No atom moved by more than 0.04 Å. Our DFT code then relaxed the atoms again under each of six strains, at ±1%. A cell gives no moduli if an atom then moves by over 0.15 Å. One k-point is coarse for a metal, so a finer mesh could move the moduli either way. The moduli are Voigt's averages, an upper bound. Neighbours are counted within the mean of their solid-angle shells, and their means are over the atoms. The mean bond length averages each kind of bond's median. The formation energy is from the elements' crystals and molecules, whose runs had their own cutoff and k-meshes, with no correction.", "check_against_measurements": {"summary": "Against measurements on amorphous metals, this method's mean error, and its root-mean-square error in a change, were: density 3% high and 9% (31 cases); Young's modulus 9% low and 17% (58 cases, and 2 with no value). Over amorphous materials of all sorts, they were 1% high and 2% for 50 bond lengths, and 1% high and 13% for 53 coordination numbers. No formation energy or thermal conductivity was compared. Magnetisations were compared almost only for alloys rich in Fe, Co and Ni. The spins start parallel, so a dilute alloy can keep a moment here and really be no ferromagnet, as Co₄₅Y₅₅ did, with 0.12 T. Moduli for which DFT relaxed the atoms under strain, as here, weren't compared with measurements. In those that were, a learned potential proposed how the atoms shift, which relaxes them less fully, and so gives stiffer values. So this record's method is probably further below measured moduli, on average, than that comparison shows.", "properties": {"density": {"bar": "missed, with an error in a change of 9%, against a bar of 5.5% and 80% for predicting no change", "least_change_taken_as_resolved": "10%"}, "Young's modulus": {"bar": "unchecked", "least_change_taken_as_resolved": "22%"}}}, "atoms_in_the_cell": {"Ni": 56, "Si": 8, "Y": 36}, "density_g_per_cm3": 6.375, "youngs_modulus_gpa": 57.683, "mean_coordination": 11.34, "mean_bond_length_angstrom": 2.87, "formation_energy_ev_per_atom": -0.369, "bulk_modulus_gpa": 91.493, "shear_modulus_gpa": 20.676, "failures": [], "structure_from_the_learned_potential": {"cubic_cell_side_angstrom": 12.051, "positions_angstrom": {"Ni": [[10.419, 6.005, 11.262], [4.073, 8.481, 6.373], [4.998, 9.478, 12.006], [11.169, 10.651, 2.792], [3.132, 6.255, 5.164], [10.848, 8.022, 2.698], [6.015, 9.7, 7.38], [5.303, 5.056, 4.66], [6.29, 3.935, 10.894], [2.697, 10.425, 11.894], [9.694, 10.093, 10.718], [2.835, 9.569, 4.691], [6.373, 8.48, 1.679], [11.291, 6.908, 5.117], [3.334, 6.567, 9.842], [7.519, 4.405, 4.497], [0.859, 10.801, 5.62], [11.859, 6.897, 0.822], [3.25, 3.749, 4.587], [6.479, 1.374, 10.638], [1.309, 8.853, 9.678], [7.492, 4.991, 9.043], [1.355, 0.589, 7.005], [2.125, 0.015, 1.596], [1.814, 5.742, 1.44], [4.418, 6.858, 1.452], [8.15, 5.394, 11.375], [5.091, 5.27, 8.917], [8.611, 9.605, 7.729], [9.713, 11.461, 0.849], [9.199, 3.542, 3.082], [7.642, 8.905, 5.644], [1.818, 10.486, 7.762], [10.323, 2.138, 9.918], [0.917, 0.386, 11.481], [8.556, 0.36, 10.985], [9.512, 5.257, 1.359], [2.71, 4.489, 8.757], [8.572, 2.482, 5.439], [9.555, 7.653, 6.553], [9.336, 11.847, 8.842], [6.088, 12.023, 3.791], [7.022, 2.278, 2.872], [3.284, 6.527, 7.551], [5.476, 9.949, 5.031], [4.132, 4.517, 6.708], [5.979, 2.415, 0.612], [9.058, 9.784, 2.485], [1.937, 3.505, 2.268], [3.183, 0.324, 8.63], [11.437, 0.302, 4.515], [11.3, 8.115, 10.76], [2.937, 2.355, 6.787], [11.423, 3.825, 8.535], [5.634, 0.132, 8.476], [6.678, 4.287, 6.848]], "Si": [[1.31, 10.879, 3.374], [7.144, 9.792, 3.543], [9.653, 4.426, 9.794], [10.731, 2.569, 4.468], [1.789, 11.085, 9.93], [2.032, 2.075, 0.503], [3.441, 5.276, 2.952], [10.79, 0.18, 10.893]], "Y": [[6.307, 6.887, 7.052], [4.238, 1.929, 2.469], [8.655, 6.919, 3.855], [8.95, 8.028, 0.552], [3.94, 9.24, 9.061], [5.137, 7.546, 3.949], [7.06, 10.407, 9.899], [8.646, 2.709, 0.268], [1.303, 8.126, 6.6], [1.303, 2.124, 9.355], [6.549, 4.937, 1.868], [5.669, 2.396, 5.38], [10.391, 9.663, 5.098], [4.781, 2.694, 8.73], [1.189, 4.505, 6.324], [3.666, 4.384, 11.702], [0.57, 6.156, 9.322], [1.565, 1.644, 4.464], [11.287, 10.129, 8.543], [9.587, 4.794, 6.588], [4.135, 0.403, 11.241], [11.977, 4.064, 11.919], [10.824, 1.336, 7.056], [4.102, 10.331, 2.436], [11.646, 5.015, 3.132], [6.969, 11.502, 1.048], [5.91, 6.936, 11.02], [2.444, 7.788, 11.917], [9.131, 7.35, 9.217], [8.876, 0.501, 3.489], [7.968, 2.28, 8.579], [11.586, 1.23, 1.815], [7.509, 11.678, 6.458], [12.035, 9.954, 0.42], [1.495, 7.789, 3.25], [3.871, 11.592, 6.193]]}}, "structure_relaxed_by_dft": {"cubic_cell_side_angstrom": 12.047, "positions_angstrom": {"Ni": [[10.435, 5.988, 11.298], [3.998, 8.432, 6.359], [5.023, 9.453, 0.003], [11.11, 10.473, 2.768], [3.127, 6.241, 5.186], [10.793, 7.939, 2.735], [6.066, 9.655, 7.378], [5.284, 5.073, 4.635], [6.296, 3.951, 10.938], [2.711, 10.458, 11.913], [9.717, 10.07, 10.713], [2.762, 9.632, 4.725], [6.44, 8.575, 1.737], [11.262, 6.873, 5.096], [3.337, 6.583, 9.853], [7.485, 4.397, 4.475], [0.82, 10.795, 5.609], [11.86, 6.926, 0.835], [3.218, 3.761, 4.605], [6.507, 1.408, 10.657], [1.37, 8.81, 9.618], [7.482, 5.004, 9.066], [1.379, 0.576, 6.979], [2.14, 0.044, 1.618], [1.821, 5.798, 1.429], [4.412, 6.809, 1.42], [8.17, 5.384, 11.388], [5.062, 5.277, 8.957], [8.671, 9.621, 7.67], [9.68, 11.399, 0.843], [9.197, 3.565, 3.066], [7.618, 8.881, 5.648], [1.826, 10.471, 7.721], [10.338, 2.122, 9.933], [0.935, 0.363, 11.436], [8.531, 0.353, 10.985], [9.485, 5.372, 1.427], [2.7, 4.469, 8.824], [8.569, 2.452, 5.381], [9.524, 7.621, 6.507], [9.333, 11.876, 8.834], [6.042, 0.019, 3.806], [7.025, 2.263, 2.893], [3.191, 6.517, 7.577], [5.431, 9.909, 5.057], [4.132, 4.517, 6.729], [6.061, 2.387, 0.63], [8.97, 9.695, 2.505], [1.955, 3.519, 2.229], [3.189, 0.339, 8.589], [11.398, 0.281, 4.441], [11.284, 8.111, 10.762], [2.951, 2.36, 6.775], [11.379, 3.803, 8.496], [5.652, 0.142, 8.503], [6.701, 4.294, 6.853]], "Si": [[1.204, 10.911, 3.341], [7.115, 9.882, 3.625], [9.676, 4.421, 9.821], [10.721, 2.543, 4.394], [1.856, 11.051, 9.913], [2.088, 2.052, 0.456], [3.424, 5.263, 2.938], [10.775, 0.191, 10.958]], "Y": [[6.241, 6.862, 7.012], [4.25, 2.001, 2.422], [8.566, 6.92, 3.852], [8.939, 8.01, 0.53], [3.976, 9.25, 9.025], [5.068, 7.582, 3.89], [7.115, 10.386, 9.864], [8.704, 2.729, 0.302], [1.219, 8.097, 6.631], [1.278, 2.104, 9.328], [6.548, 4.94, 1.842], [5.648, 2.426, 5.372], [10.345, 9.68, 5.133], [4.794, 2.699, 8.721], [1.187, 4.5, 6.358], [3.673, 4.412, 11.702], [0.589, 6.137, 9.404], [1.589, 1.624, 4.46], [11.319, 10.205, 8.612], [9.604, 4.77, 6.536], [4.18, 0.388, 11.214], [12.03, 4.03, 11.937], [10.824, 1.304, 6.973], [4.058, 10.433, 2.48], [11.675, 5.01, 3.134], [6.965, 11.453, 1.032], [5.933, 6.977, 11.023], [2.498, 7.843, 11.938], [9.183, 7.316, 9.155], [8.886, 0.47, 3.411], [8.001, 2.303, 8.577], [11.65, 1.156, 1.781], [7.51, 11.685, 6.442], [0.003, 9.947, 0.403], [1.443, 7.846, 3.291], [3.912, 11.579, 6.209]]}}, "run_times": ["tight r²SCAN relaxation in our DFT code, 6 runs (100 atoms): 34 to 82 s each on 16 vCPUs (AMD EPYC, Intel Xeon).", "r²SCAN relaxations in our DFT code at a strain of each sign, 23 runs (100 atoms): 64 to 372 s each on 16 vCPUs (AMD EPYC, Intel Xeon)."]}